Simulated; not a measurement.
{"property": "capture of carriers at a defect's level", "host": "α-quartz SiO₂", "formula": "SiO2", "space_group": "P3_221", "defect": "Sn on a site of Si next to a vacancy of O", "symbol": "Sn_Si–v_O", "level": "(+1/0)", "series": ["Capture at the levels of Sn_Si–v_O in α-quartz SiO₂", "Capture at the (+1/0) level of Sn_Si in α-quartz SiO₂, alone and with a neighbouring defect", "Capture at the (+1/0) level of v_O in α-quartz SiO₂, alone and with a neighbouring defect"], "method": "Every value is calculated by DFT, and not measured, in our plane-wave PAW DFT code. Each is under its method's name: the screened hybrid HSE06; DD-r²SCAN, which is r²SCAN with a share of 1/ε∞ = 0.417 of unscreened exact exchange; the middle-range hybrid HISS; or plain r²SCAN, whose gap is too narrow. The cell has 144 sites, on r²SCAN's lattice, with one mean-value k-point and smooth cutoffs centred on 510 eV (HSE06 and HISS) and 540 eV (DD-r²SCAN and r²SCAN). Each charge's start came from a search of many sites, shapes and spins in r²SCAN and HSE06, on an earlier build. HSE06 relaxed those starts. To find two states that a downhill path joins, one charge's structure is then given the other charge and relaxed. Each method relaxed both states at those spins, and followed each along the line through the minima, with closed shells kept unpolarised. Lower electronic states were searched for at both minima's structures, and not at the other points. The points take a looser SCF tolerance than the default, which moved a test's energy by under 0.2 meV. Where the carrier leaves its orbital on the defect, the difference of the two curves is extended as a straight line. Levels have Kumagai and Oba's correction (Phys. Rev. B 89, 195205), and count from that method's own band edges. The ions beyond the cell are added, as a second vibration that a point charge displaces, to the relaxation energies, Huang–Rhys factors, light, barriers and cross-sections. Cross-sections follow Alkauskas, Yan and Van de Walle (Phys. Rev. B 90, 075202), on each method's anharmonic curves. All take HSE06's electron–phonon coupling with the bands within 26 meV of the edge, uncorrected for the cell's charge, and a point charge's Sommerfeld factor at HSE06's harmonic mean mass. That analysis is by our own code. There is no spin–orbit coupling, dispersion term, vibrational entropy or narrowing of the gap by vibrations.", "lab_check": {"result": "This kind missed most of the marks that were set before it was compared with measurements. Only its levels passed. The figures are HSE06's, mostly for Si, Ge and GaN, and no gate oxide or silicon nitride was checked.", "levels": "Passed in HSE06 and DD-r²SCAN, and missed in the other two. 55 of 57 were found, and missed by 0.13 eV on average (10% of the gap), and by up to 0.67. DD-r²SCAN's missed by 0.13, HISS's by 0.18 and r²SCAN's by 0.28. Differences within a host missed by 0.14 eV, which is 90% of their mean size, though those over 0.2 eV had the right sign in 93% of pairs. The only three in oxides (Ga₂O₃ and ZnO) were all about 0.4 eV too shallow (34 to 71% of their depth). HSE06's gaps of GaN and AlN are 8% too narrow, and the other hybrids' 5 to 16% too wide. Oxides' gaps may be further off.", "relaxation_energies": "Missed. 20 were too large by 0.17 eV on average (53% of the measured mean), as an offset and not a factor, and the other hybrids' were larger still. In GaN about 0.07 eV of that comes from how the measured ones are defined. Changes within a host were good to 28%, and those over 0.1 eV had the right sign in 96% of pairs. Ten phonon energies were 37% too low, largely as they leave out the ions beyond the cell.", "light": "Missed. All 16 energies were too low, by 0.45 eV on average (17%; DD-r²SCAN's missed by 12% and HISS's by 11%) and by up to 1.3 in ZnO, though changes over 0.2 eV within a host all had the right sign. Ten widths in GaN were within 11% on average, but their order was unreliable.", "cross_sections": "Missed badly. 30 of 44 got a value. The 16 that release under three times their relaxation energy were off by a median factor of 10, and by up to 10⁵. The other 14 were off by a median factor of about 6,000, and by up to 10¹⁰ or more, nearly all too low, as were all 7 at attractive centres.", "barriers": "Missed. The cross-sections' own had a value for only 11, which missed by 0.02 eV on average, or as much as their size. Of the 16 classical barriers on the curves, 8 were under 0.1 eV, and the rest were 0.12 to 2.3 eV. So a high barrier or a small cross-section here doesn't show that the real capture is slow."}, "known_error": "A random sample, of 69 levels of 25 defects, was repeated in HSE06 in a cell about twice as large, at one k-point. In gaps over 2 eV the levels moved by 0.3% of the gap on average, the relaxation energies by 1.5% of their mean and the barriers by 5% of theirs. In narrower gaps those were 1.3%, 7% and 27%, the last mostly in a few cases. Cross-sections typically moved under twofold, but at worst by over 10⁵ (in Ge). By the later, fuller set of those repeats, about one in nine distances between the minima, and one in seven Huang–Rhys factors, moved by 10% or more. Searching 26 crossings in all coordinates changed their barriers by about 20% of their mean, and lowered 5 by over 0.1 eV. In a small cell, VASP's HSE06 repeated 172 sums of the two relaxation energies to 0.3% of their mean in the wider gaps, and to 0.5% in the narrower. In one more it ended in another electronic state, and was 55% higher. A barrier that rests on an extended curve is rough. Searching 61 defects again, with three times the random moves, found a lower state at 7 of their 183 stable charges (4%).", "definitions": "Q is the mass-weighted distance along the straight line from the higher charge's minimum (x = 0) to the lower's (x = 1). A charge's relaxation energy is its energy at the other's structure above its own minimum. Its phonon energy is from the cell's curvature along Q about that minimum, and its Huang–Rhys factor counts the phonons in its relaxation. A barrier on the curves is the least classical energy at which the two states meet, with the carrier at its band's edge. Tunnelling or a crossing off the line can make a real activation energy far lower, and a repulsive centre's field adds to it. Marcus's is (released − λ)²/4λ, for the mean relaxation energy λ, where the two are within twofold. A capture is inverted if it releases more than the final charge's relaxation energy. Light's energies are vertical ones, between the level and that band's edge. They're given where they lie in the gap and both charges keep the carrier on the defect, and don't show that it glows. A width is at half height, for a Gaussian. It takes one vibration along the line for all those in the cell, and so is narrower than they would give wherever soft and stiff ones both take part. A cross-section is for direct capture by many phonons alone, into one final structure, and is the coefficient over √(3kT/m), with the density-of-states mass. It leaves out capture through excited or hydrogen-like states, other vibrations, Auger capture and light, so a real one can be far larger. The carrier is taken to be in its band, though many oxides trap holes by themselves. A host's atom between the sites, with an empty site beside it, has sometimes just swung aside by about 1 Å, with its bonds whole. A small v is a vacancy.", "notes_with_values_in_HSE06_unless_they_name_another_method": ["Some of these results are doubtful; see the notes after them."], "band_gap_eV": {"HSE06": 7.82, "DD-r²SCAN": 10.58, "HISS": 8.97, "r²SCAN": 6.61}, "level_above_valence_band_eV": {"HSE06": 1.81, "DD-r²SCAN": 3.54, "HISS": 2.47, "r²SCAN": 1.04}, "distance_between_the_minima_u½Å": {"HSE06": 9.94, "DD-r²SCAN": 10.58, "HISS": 10.4, "r²SCAN": 9.62}, "longest_move_of_an_atom_Å": {"HSE06": 1.41, "DD-r²SCAN": 1.45, "HISS": 1.44, "r²SCAN": 1.39}, "part_of_each_relaxation_energy_from_ions_beyond_the_cell_eV": 0.33, "states": [{"charge": 1, "net_spin_μB": 1, "structure_in_HSE06": "One Si lies between the sites, with 4 O at 1.58 to 1.81 Å. One Sn lies 0.35 Å from a 4-fold site of Si, with 3 O at 1.94 to 1.95 Å. A 4-fold site of Si is empty, 1.39 Å from the Si and 2.76 Å from the Sn. A 2-fold site of O is empty, 3.00 Å from the Si and 1.27 Å from the Sn. The two empty sites are 1.62 Å apart. Those two atoms are 4.13 Å apart.", "relaxation_is_a_rough_one_from_an_extended_curve_in": "r²SCAN", "relaxation_energy_eV": {"HSE06": 1.98, "DD-r²SCAN": 2.48, "HISS": 2.35, "r²SCAN": 1.77}, "phonon_energy_meV": {"HSE06": 54, "DD-r²SCAN": 55, "HISS": 55, "r²SCAN": 53}, "Huang_Rhys_factor": {"HSE06": 33.0, "DD-r²SCAN": 42.0, "HISS": 39.0, "r²SCAN": 30.0}}, {"charge": 0, "net_spin_μB": 0, "structure_in_HSE06": "One Sn lies 0.49 Å from a 4-fold site of Si, with 3 O at 1.94 to 1.95 Å and 1 Si at 2.59 Å. A 2-fold site of O is empty, 1.13 Å from the Sn.", "relaxation_energy_eV": {"HSE06": 2.44, "DD-r²SCAN": 2.57, "HISS": 2.6, "r²SCAN": 2.26}, "phonon_energy_meV": {"HSE06": 40, "DD-r²SCAN": 39, "HISS": 40, "r²SCAN": 40}, "Huang_Rhys_factor": {"HSE06": 56.0, "DD-r²SCAN": 60.0, "HISS": 60.0, "r²SCAN": 52.0}}], "electron_capture": {"reaction": "Sn_Si–v_O(+1) + e⁻ → Sn_Si–v_O(0)", "centre": "attractive", "energy_released_eV": {"HSE06": 6.01, "DD-r²SCAN": 7.04, "HISS": 6.5, "r²SCAN": 5.56}, "barrier_on_the_curves_eV": {"HSE06": "over 2.5", "DD-r²SCAN": "not found, as the level stops moving", "HISS": "not found, as the level stops moving", "r²SCAN": "over 2.5"}, "Marcus's_barrier_eV": {"HSE06": 1.63, "DD-r²SCAN": 2.02, "HISS": 1.64, "r²SCAN": 1.56}, "emitted_light_eV": {"HSE06": 3.57, "DD-r²SCAN": 4.48, "HISS": 3.9, "r²SCAN": 3.3}, "its_width_at_0_K_eV": {"HSE06": 0.48, "DD-r²SCAN": 0.48, "HISS": 0.48, "r²SCAN": 0.48}, "absorbed_light_that_frees_the_carrier_eV": {"DD-r²SCAN": 9.53, "HISS": 8.85}, "doubts_on_the_cross_section": "An attractive centre often captures much faster through its hydrogen-like states.", "direct_multiphonon_cross_section_at_300_K_cm²": {"HSE06": "under 1e-24", "r²SCAN": "under 1e-24"}, "in_HSE06": {"coupling_eV_per_u½Å": 0.057, "coupling_taken_at": "Sn_Si–v_O(0)", "Sommerfeld_factor_at_300_K": 25.0}}, "hole_capture": {"reaction": "Sn_Si–v_O(0) + h⁺ → Sn_Si–v_O(+1)", "centre": "neutral", "energy_released_eV": {"HSE06": 1.81, "DD-r²SCAN": 3.54, "HISS": 2.47, "r²SCAN": 1.04}, "barrier_rests_on_an_extended_curve_in": "r²SCAN", "barrier_on_the_curves_eV": {"HSE06": 0.01, "HISS": 0.01}, "Marcus's_barrier_eV": {"HSE06": 0.02, "DD-r²SCAN": 0.1, "HISS": 0.0, "r²SCAN": 0.12}, "emitted_light_eV": {"DD-r²SCAN": 1.05, "HISS": 0.13}, "its_width_at_0_K_eV": {"DD-r²SCAN": 0.55}, "absorbed_light_that_frees_the_carrier_eV": {"HSE06": 4.25, "DD-r²SCAN": 6.11, "HISS": 5.07, "r²SCAN": 3.31}, "doubts_on_the_cross_section": "A value over 1.0e-14 cm² passes what s-wave scattering allows at 300 K, so it only shows that the capture is very fast.", "direct_multiphonon_cross_section_at_300_K_cm²": {"HSE06": 3.9e-14, "DD-r²SCAN": 5.3e-17, "HISS": 3.4e-14, "r²SCAN": 3.8e-17}, "its_range_among_the_hybrids_in_decades": 2.9, "in_HSE06": {"coupling_eV_per_u½Å": 0.009, "coupling_taken_at": "Sn_Si–v_O(+1)", "Sommerfeld_factor_at_300_K": 1.0, "coefficient_at_300_K_cm³_per_s": 2.2e-07, "cross_section_cm²": {"150 K": 5.7e-14, "450 K": 3e-14}, "its_activation_energy_near_300_K_eV": -0.02}}, "agreement_between_methods": {"the_level_lies": {"in the gap's lower half": "HSE06, DD-r²SCAN, HISS and r²SCAN"}, "the_lower_barrier_on_the_curves_is": {"the hole's": "HSE06 and r²SCAN"}, "the_electron's_capture_is": {"inverted": "HSE06, DD-r²SCAN, HISS and r²SCAN"}, "the_hole's_capture_is": {"not inverted": "HSE06 and r²SCAN", "inverted": "DD-r²SCAN and HISS"}, "range_of_λ_among_the_hybrids_as_percent_of_its_mean": 13}, "atoms_in_HSE06": {"orbital_that_takes_the_carrier": "By Löwdin's projections at x = 0.5 and one k-point, which can make like atoms differ, it has 56% on Sn1 (mostly s), 11% on O7 (mostly p), 7% on O6 (mostly p) and 7% on Si1 (mostly p), and 1% on the half of the atoms that is furthest from the defect.", "bonds_and_near_distances_that_change_most_Å_from_+1_to_0": ["Si1–O4 1.806 → 3.630", "Si1–Sn1 4.132 → 2.589", "O4–Si3 1.782 → 1.613", "O4–Si2 1.777 → 1.610", "O9–Si4 1.647 → 1.608", "Si3–O8 1.580 → 1.606"], "shortest_distances_between_a_vacancy's_neighbours_Å": ["Si–Sn 4.13 → 2.59 (3.06 in the perfect crystal)"], "columns": "atom | place at x = 0, in Å from the defect's middle | move to x = 1, in Å | moments at x = 0 and 1, in μB | Bader charges likewise", "nearest_atoms": ["Sn1 | -1.59 0.22 -1.23 | 0.08 0.05 0.14 | 0.62 0.00 | 2.01 1.82", "Si1 | 1.50 -0.50 1.42 | -1.00 0.40 -0.91 | 0.01 0.00 | 3.32 2.77", "O1 | 2.21 -0.41 0.00 | -0.32 0.10 -0.27 | 0.01 0.00 | -1.68 -1.68", "O2 | 0.35 -1.58 1.42 | -0.33 0.10 -0.27 | 0.01 0.00 | -1.67 -1.67", "O3 | 0.92 0.90 1.91 | -0.34 0.16 -0.31 | 0.01 0.00 | -1.67 -1.68", "O4 | 2.80 -0.86 2.62 | 0.25 -0.15 0.31 | 0.00 0.00 | -1.70 -1.68", "O5 | -2.44 1.82 -1.89 | 0.09 -0.01 0.00 | 0.07 0.00 | -1.49 -1.51", "O6 | -2.88 -0.43 0.07 | -0.05 0.00 -0.02 | 0.07 0.00 | -1.49 -1.52", "O7 | -1.90 -1.04 -2.69 | 0.14 0.10 0.08 | 0.12 0.00 | -1.46 -1.51", "Si2 | 3.98 -2.11 2.19 | 0.01 -0.03 0.10 | 0.00 0.00 | 3.33 3.35", "Si3 | 2.96 0.18 4.06 | 0.03 -0.07 0.03 | 0.00 0.00 | 3.33 3.35", "O8 | 4.45 0.01 4.57 | 0.00 0.34 0.16 | 0.00 0.00 | -1.67 -1.68", "O9 | 4.72 -2.72 3.46 | 0.20 -0.04 -0.02 | 0.00 0.00 | -1.67 -1.68", "Si4 | 5.35 -4.10 4.11 | 0.10 -0.03 0.01 | 0.00 0.00 | 3.35 3.35"]}, "curves_in_HSE06": {"columns": "x | Q in u½Å | the cell's energy in eV above its own minimum, of Sn_Si–v_O(+1) | of Sn_Si–v_O(0). Brackets mark a point that the curve leaves out, as one charge's electrons are changing their state there or before it, and a dash one that wasn't obtained.", "points": ["-0.22 | -2.23 | 2.681 | 5.068", "-0.18 | -1.80 | 1.460 | 3.801", "-0.13 | -1.30 | 0.624 | 2.907", "-0.10 | -1.00 | 0.334 | 2.581", "0.00 | 0.00 | 0.000 | 2.107", "0.10 | 0.99 | 0.163 | 2.100", "0.20 | 1.99 | 0.474 | 2.199", "0.30 | 2.98 | 0.782 | 2.240", "0.40 | 3.97 | 1.019 | 2.144", "0.50 | 4.97 | 1.164 | 1.888", "0.60 | 5.96 | 1.228 | 1.492", "0.70 | 6.96 | 1.249 | 1.013", "0.80 | 7.95 | 1.286 | 0.533", "0.90 | 8.94 | 1.401 | 0.156", "1.00 | 9.94 | 1.647 | 0.000", "1.10 | 10.92 | (2.098) | 0.200", "1.17 | 11.60 | (2.618) | 0.630", "1.24 | 12.32 | (3.469) | 1.435", "1.31 | 13.02 | – | 2.642"]}, "host_crystal": {"primitive_cell_Å": ["4.9192 0.0000 0.0000", "-2.4596 4.2602 0.0000", "0.0000 0.0000 5.4160"], "supercell_matrix": [[-2, 1, 0], [-2, -3, 0], [2, 1, 2]], "nearest_image_Å": 13, "means_over_directions_in_r²SCAN": {"optical_permittivity": 2.4, "static_permittivity": 4.5, "mean_longitudinal_optical_phonon_meV": 124}, "masses_of_one_band_and_valley_in_HSE06": {"electron": {"density_of_states": 0.49, "harmonic_mean": 0.49}, "hole": {"density_of_states": 4.2, "harmonic_mean": 3.0}}}, "notes_on_the_results": {"notes_with_values_in_HSE06_unless_they_name_another_method": ["Sn_Si–v_O(+1) is never the lowest charge (a negative U), by at least 0.12 eV: +2 and 0 are equal at 1.93 eV from the valence band's edge.", "When the lowest Sn_Si–v_O(+1) was given an electron, it relaxed to a state 1.22 eV above the lowest Sn_Si–v_O(0).", "In HSE06, DD-r²SCAN, HISS and r²SCAN a curve has a hump between the minima, so the straight line is a poor path, and its barriers, phonon energies and cross-sections may be far off.", "In DD-r²SCAN and HISS the level stops moving along the line before it reaches the conduction band. An excited state, which an extended curve may follow, or other motions could still take it there, so this doesn't show that electrons are captured slowly.", "A level that involves a strongly relaxed state can depend on the cell. "]}, "run_times": ["HSE06 relaxation and search for lower electronic states in our DFT code, 4 runs (143 atoms): 21 to 35 s each on one H200.", "HSE06 in our DFT code: both charges' relaxations, the points of both curves, and the searches for lower electronic states (143 atoms): 173 s on one H200.", "HSE06 relaxation of the perfect supercell, and band edges in the primitive cell, in our DFT code (144 atoms): 15 s on one H200.", "HSE06 electron–phonon couplings with the band edges in our DFT code (143 atoms): 95 s on one H200.", "DD-r²SCAN in our DFT code: both charges' relaxations, the points of both curves, and the searches for lower electronic states (143 atoms): 215 s on one H200.", "DD-r²SCAN relaxation of the perfect supercell, and band edges in the primitive cell, in our DFT code (144 atoms): 14 s on one H200.", "HISS in our DFT code: both charges' relaxations, the points of both curves, and the searches for lower electronic states (143 atoms): 183 s on one H200.", "HISS relaxation of the perfect supercell, and band edges in the primitive cell, in our DFT code (144 atoms): 24 s on one H200.", "r²SCAN in our DFT code: both charges' relaxations, the points of both curves, and the searches for lower electronic states (143 atoms): 446 s on 32 vCPUs (AMD EPYC).", "r²SCAN relaxation of the perfect supercell, and band edges in the primitive cell, in our DFT code (144 atoms): 10 s on 32 vCPUs (AMD EPYC)."]}